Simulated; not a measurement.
{"formula": "Cu3(OH)2F4", "space_group": "P2_1/c", "property": "lattice thermal conductivity", "of": {"temperature_K": 600}, "method": {"name": "the phonons' Boltzmann equation with three-phonon, four-phonon and isotope scattering but none by spins, and wave-like tunnelling between branches, on forces from r²SCAN", "program": "The DFT code, phono3py 4.13 and FourPhonon 1.3, with our own scripts for the force constants", "known_error": "In our tests near 300 K, some in PBEsol, crystals that were too anharmonic for this method or had imaginary modes came out at 0.3 to 4 times the measured value."}, "notes": ["The forces are those of the ferrimagnetic state that was calculated, at 0 K. Heat that the spins carry is left out, and so is their scattering of phonons. That scattering would lower the lattice's part, above all where the spins are disordered. In our test at 300 K, MnF₂, MnO and MnTe, and NiO and Fe₂O₃ with a U, came out at 0.7 to 1.4 times their measured conductivities, but Cr₂O₃ at 3.4 times.", "An element's sites are numbered in the order in which the structure lists them.", "Wavevectors q are in the reciprocal axes of the conventional cell.", "The remaining notes are on the crystal's structure and ground state.", "r²SCAN can choose the wrong magnetic order, or give one to a crystal that really has none."], "caution": "Some of these results are doubtful; see the notes after them.", "values": {"conductivity_W_per_m_K": null}, "structure": {"cell": {"a": 5.537, "b": 4.802, "c": 9.802, "beta": 121.45}, "sites": [["Cu", "2a", 0, 0, 0], ["Cu", "4e", 0.3372, 0.0466, 0.8251], ["O", "4e", 0.3309, 0.1669, 0.0147], ["H", "4e", 0.3349, 0.1366, 0.5451], ["F", "4e", 0.045, 0.2021, 0.1823], ["F", "4e", 0.3275, 0.6362, 0.1501]], "relaxed_in": "r²SCAN", "starting_structure": "a measured one from the Crystallography Open Database"}, "ground_state": {"method": "r²SCAN", "program": "dft", "energy_above_hull_meV_per_atom": 0, "magnetic_order": "ferrimagnetic", "kind_of_order_is_decided_in_this_method": false}, "notes_on_the_results": {"notes": ["The conductivity isn't settled, since in displacements as large as thermal motion's at 600 K the cubic forces are 30.3% of the harmonic ones, and we trust force constants of the lattice at rest only up to 30%. The fitted force constants give no imaginary phonon.", "The calculation gives its phonons a mean width of 9.7% of their frequencies, which is too wide for the method, whose limit is 8%. That width may be the method's error, since the crystal has stiff bonds, with phonons up to 3398 cm⁻¹, and where such bonds swing, as in a molecular ion, this method can overstate four-phonon scattering. Without four-phonon scattering, whose calculated rates are unsure once they are so high, the mean width would be 4.6%. The solution itself came to 1.80 W/(m K), as a mean over directions. That and the figures below may be far off, and count as no values. In our tests, crystals that were too anharmonic mostly came out at 0.4 to 0.9 times their measured conductivities, but CuI at 4 times. The force constants were fitted to the forces in 70 randomly displaced supercells, with Born charges found by perturbation theory with PBEsol+U, on the crystal as relaxed in that, with a U of 7 eV on Cu.", "By direction, the solution came to 1.55 W/(m K) along a, 1.64 along b and 2.29 along c, and its principal values are 1.44, 1.64 and 2.32. The lowest lies 11° from the normal to b and c.", "The heat capacity is 3.52 MJ/(m³ K). In displacements as large as classical thermal motion's, the cubic forces are 30% of the harmonic ones. The strongest bonds set that figure, which says little of a loosely held atom. Over all the modes, most of which carry little heat, the phonons' widths are on average 9.7% of their frequencies, and would be 4.6% without four-phonon scattering. Four-phonon collisions make 20% of the scattering of those that carry the heat.", "Half of the heat is carried by phonons below 54 cm⁻¹, and nine tenths below 182, in a spectrum that reaches 3398 and whose widest gap runs from 1050 to 3320. Half is carried by free paths of over 6.7 nm, in modes that hold 0.76% of the heat capacity. Half is carried by phonons that are faster than 2.4 km/s, and half by those that live longer than 2.5 ps. These medians follow whichever modes still carry the heat, so more scattering can raise them.", "By frequency, in steps of 50 cm⁻¹ from zero, the shares of the heat are 47, 31, 9, 4, 2, 1, 1 and 2%, with 3% above 400. By branch, counted from the lowest at each wavevector, the first 6 carry 26, 29, 15, 5, 4 and 2%, and the other 60 together 20%.", "These are the 8 modes with the largest shares of the heat on this mesh of 315 wavevectors, each with its number of equivalent wavevectors, its frequency, speed and lifetime, and their joint share: branch 1 at q = (0, 0, 1/5), ×2, 20 cm⁻¹, 2.8 km/s, 21 ps, 3.0%; branch 3 at q = (0, 0, 1/5), ×2, 45 cm⁻¹, 5.4 km/s, 5.2 ps, 2.9%; branch 2 at q = (0, 1/9, 0), ×2, 21 cm⁻¹, 2.8 km/s, 20 ps, 2.8%; branch 2 at q = (1/7, 0, −1/5), ×2, 24 cm⁻¹, 2.7 km/s, 14 ps, 2.3%; branch 2 at q = (0, 0, 1/5), ×2, 23 cm⁻¹, 2.8 km/s, 16 ps, 2.3%; branch 3 at q = (1/7, 0, −1/5), ×2, 45 cm⁻¹, 4.8 km/s, 4.1 ps, 2.0%; branch 1 at q = (1/7, 1/9, 0), ×4, 29 cm⁻¹, 2.3 km/s, 10 ps, 1.9%; branch 2 at q = (0, 1/9, 1/5), ×4, 28 cm⁻¹, 2.6 km/s, 8.4 ps, 1.9%. The modes nearest Γ also stand for the longer waves that the mesh misses, so their shares, and those of the lowest frequencies, depend on the mesh. The four-phonon rates are sampled at random, so the lifetime and share of a mode that is scattered mostly that way can be far off.", "It would be 17% higher without four-phonon scattering, the same with one isotope of each element, and the same by relaxation times, which treat every collision as resisting the flow. Tunnelling between modes gives 40% of it, or 0.72 W/(m K), which is left out of the shares of the heat above. Our own correction for the longest sound waves, which phono3py's mesh samples poorly, gives 9% of the conductivity. In grains of 100 nm, whose walls scatter every phonon, it is 1.67 W/(m K), or 93% as much. That includes 0.72 W/(m K) of tunnelling, which was calculated again with the walls' scattering added to the modes' widths. Of the heat in those grains, tunnelling aside, half is carried below 58 cm⁻¹ and nine tenths below 205, and the lowest three branches carry 65%. With tunnelling, the conductivity within such a grain is 1.43 W/(m K) along a, 1.54 along b and 2.10 along c. Tunnelling isn't calculated again for the mean values without four-phonon scattering and with one isotope of each element, but is held at 0.72 W/(m K).", "By the fitted force constants, the lowest optical mode at Γ is 78 cm⁻¹, with 72% of its kinetic energy on F (60% on F1 and 12% on F2) and 26% on Cu (26% on Cu2); and the lowest mode of the waves that double the cell, at q = (0, 0, 1/2), is 49 cm⁻¹, with 61% of its kinetic energy on Cu (37% on Cu2 and 24% on Cu1) and 31% on F (18% on F1 and 13% on F2). A mode can be low because its atoms are heavy, so these shares needn't show which atom is held most loosely.", "At 600 K its phonons are strongly damped. Heat then also shifts their frequencies, which is left out, and can change the value by a third or more. The widths and the four-phonon share may be too high, and the conductivity too low, since the crystal has stiff bonds, with phonons up to 3398 cm⁻¹, and where such bonds swing, as in a molecular ion, this method can overstate four-phonon scattering. Hydrogen's zero-point motion is large, and its effect on the force constants is left out. In our test, r²SCAN gave LiH 1.5 times its measured conductivity, and NaH 3 times a pressed pellet's.", "A separate calculation of its harmonic spectrum, by frozen waves, found no imaginary mode at its own wavevectors.", "The remaining notes are on the crystal's structure and ground state.", "The magnetic order is undecided, since the lowest states are too close to rank with confidence.", "Without a U, the gap in r²SCAN of a compound with moments on an open d shell can be several times too narrow."]}, "run_times": {"this_property": ["Drawing of randomly displaced supercells: 2 s on 4 vCPUs (AMD EPYC).", "r²SCAN single point, 74 runs (spin-polarised): from 18 s (66 atoms, 12 k-points) to 84 s (110 atoms, 18 k-points) on 16 vCPUs, summing to 44 min.", "PBEsol+U single point, 4 runs (22 atoms, spin-polarised): from 11 s (24 k-points, light settings) to 23 s (48 k-points) on 4 vCPUs (AMD EPYC), summing to 61 s.", "PBEsol+U single point (22 atoms, 168 k-points, spin-polarised): 16 s on 16 vCPUs (AMD EPYC).", "PBEsol+U search for the lowest filling of the orbitals, 2 runs (22 atoms, 12 k-points, spin-polarised, light settings): 9 to 19 s each on 4 vCPUs (AMD EPYC).", "PBEsol+U relaxation (22 atoms, 48 k-points, spin-polarised, 6 steps): 13 s on 16 vCPUs (AMD EPYC).", "PBEsol+U single point with band energies, 2 runs (22 atoms, 168 k-points, spin-polarised): 18 s (bands at 14 k-points) and 24 s (bands at 113 k-points) on 16 vCPUs (AMD EPYC).", "PBEsol+U DFPT permittivity and Born charges with their ground state (22 atoms, 72 k-points, further k-points of its own for the field's response, spin-polarised): 60 s on 16 vCPUs (AMD EPYC).", "phono3py and FourPhonon, phonon Boltzmann transport with three-phonon scattering and randomly sampled four-phonon processes, after a fit of force constants to given forces (22 atoms, 315 three-phonon q-points): 7.2 min on 16 vCPUs (AMD EPYC).", "Together these used 14 vCPU-hours."]}}